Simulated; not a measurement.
{"formula": "W2N", "space_group": "P6_3/mmc", "property": "electron–phonon coupling and superconductivity", "method": {"name": "Harmonic phonons and their coupling to the electrons by linear response in r²SCAN, without spin–orbit coupling, and then the isotropic Eliashberg equations, with an assumed μ* of 0.13, the conventional value (arXiv:cond-mat/9604124), which we take at the phonons' root mean square energy", "program": "dft", "known_error": "In our tests on 39 superconductors it gave 0.3 to 5.5 times the measured transition temperature, and typically 1.3 times, on 20 its λ was typically 1.5 times the value inferred from experiment, and a few metals that hardly superconduct, or don't, got transitions of up to 12 K."}, "notes": ["The mesh of phonons stands for a supercell 11 Å wide. The electrons' smearing of 0.4 eV, with which the phonons were calculated, can hide a weak charge-density wave.", "Spin–orbit coupling is left out, which may matter with W.", "Our own script gets the gap at 0 K, which is Δ and not 2Δ, from the isotropic transition by Mitrović's fit, the coherence length from that gap, and the penetration depth from λ and the plasma energy, as means over directions for a crystal without defects."], "caution": "Some of these results are doubtful; see the notes after them.", "structure": {"cell": {"a": 2.85, "c": 10.33}, "sites": [["W", "4f", "1/3", "2/3", 0.6118], ["N", "2c", "1/3", "2/3", 0.25]], "relaxed_in": "r²SCAN", "starting_structure": "a calculated one from the Alexandria database"}, "values": {"electron_phonon_coupling_lambda": 0.6, "lambda_by_the_element_that_moves": {"W": 0.52, "N": 0.08}, "three_lowest_branches_share_of_lambda_percent": 30, "most_strongly_coupled_share_of_the_zone_that_gives_half_of_lambda_percent": 40, "superconducting_temperature_K": 3.3, "superconducting_temperature_at_other_mu_star_K": {"0.10": 4.8, "0.16": 2.1}, "superconducting_temperature_anisotropic_K": 3.7, "superconducting_temperature_by_mcmillans_formula_K": 3.7, "superconducting_temperature_by_allen_and_dynes_formula_K": 3.8, "superconducting_gap_meV": 0.5, "gap_spread_percent": 50, "london_penetration_depth_nm": 45, "coherence_length_nm": 140, "sommerfeld_coefficient_with_phonon_enhancement_mJ_per_K2_per_mol_of_formula_units": 6.1, "states_of_both_spins_at_fermi_level_per_eV_per_atom": 0.54, "plasma_energy_eV": 5.6, "root_mean_square_fermi_speed_1e6_m_per_s": 0.52, "coupling_weighted_logarithmic_mean_phonon_energy_meV": 20, "coupling_weighted_root_mean_square_phonon_energy_meV": 29, "lambda_times_mean_square_phonon_energy_meV2": 500, "phonon_energy_below_which_half_of_lambda_lies_meV": 19, "highest_phonon_energy_meV": 76}, "ground_state": {"method": "r²SCAN", "program": "dft", "energy_above_hull_meV_per_atom": 72, "magnetic_order": "none"}, "notes_on_the_results": {"notes": ["The anisotropic transition temperature is from equations that let the gap vary over the Fermi surface, and follow the density of states away from the Fermi level. At a quarter of that temperature, the middle 90% of the states at the Fermi level have gaps of 0.44 to 0.71 meV, a spread of 50% of their mean.", "With an eighth of the points on the mesh for the Fermi surface, λ comes out 5% lower, and the transition 0.6 K lower. The full mesh's density of states is within 3% of the converged one. The phonons' own mesh wasn't refined."]}, "run_times": {"this_property": ["r²SCAN single point, 2 runs (6 atoms): 4 s (192 k-points) and 7 s (1,445 k-points) on 4 vCPUs (Intel Xeon).", "r²SCAN relaxation, 2 runs (6 atoms): 21 s (676 k-points, 4 steps) and 32 s (1,445 k-points, 5 steps) on 4 vCPUs (Intel Xeon).", "r²SCAN DFPT electron–phonon coupling with its ground state, Boltzmann resistivity and Eliashberg equations (6 atoms, 864 k-points, 32-point q-mesh, 10,976-point fine k- and q-mesh): 24 min on 60 vCPUs (Intel Xeon).", "Together these used 24 vCPU-hours."]}}